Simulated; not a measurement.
{"formula": "Mg8Rh", "space_group": "I4/mmm", "property": "plasma frequency and Fermi velocity", "method": {"name": "r²SCAN", "program": "The DFT code and BoltzTraP2 26.3.1", "known_error": "In our tests on 28 metals, its plasma frequencies missed the measured ones by 13% in the median and were mostly too high, most of all in the magnets Fe and FeSn, at 1.7 and 2.6 times the measured."}, "notes": ["BoltzTraP2 interpolated the bands from 760 irreducible k-points. The sums over the Fermi surface are at 300 K, without spin–orbit coupling. The plasma frequency is Drude's, unscreened. All electrons are taken to have one mean free path λ, which isn't calculated. Correlations that make electrons heavier are left out."], "values": {"plasma_frequency_eV": 5.18, "rms_fermi_velocity_1e5_m_per_s": 8.16, "resistivity_times_mean_free_path_1e-16_ohm_m2": 15.7, "lowest_plasma_frequency_eV": 5.11, "highest_plasma_frequency_eV": 5.22, "resistivity_times_mean_free_path_along_best_axis_1e-16_ohm_m2": 15.5, "resistivity_times_mean_free_path_along_worst_axis_1e-16_ohm_m2": 16.1}, "structure": {"cell": {"a": 10.172, "c": 3.506}, "sites": [["Mg", "8h", 0.3508, 0.3508, 0], ["Mg", "8i", 0.3307, 0, 0], ["Rh", "2a", 0, 0, 0]], "relaxed_in": "r²SCAN", "starting_structure": "a calculated one from the Alexandria database"}, "ground_state": {"method": "r²SCAN", "program": "dft", "energy_above_hull_meV_per_atom": 65, "magnetic_order": "none"}, "notes_on_the_results": {"notes": ["The plasma frequency is 5.22 eV in the ab plane and 5.11 along c, with a root mean square of 5.18. On their own k-mesh, these sums have 0.31 states per eV and atom at the Fermi level.", "The resistivity times λ is 15.5 × 10⁻¹⁶ Ω m² in the ab plane and 16.1 along c, with a harmonic mean of 15.7."]}, "run_times": {"this_property": ["r²SCAN single point with band energies (9 atoms, 375 k-points, bands at 78 k-points): 16 s on 4 vCPUs (AMD EPYC).", "r²SCAN single point with band energies, 6 runs (9 atoms, 375 k-points): from 6 s (bands at 320 k-points) to 11 s (bands at 760 k-points) on 16 vCPUs (AMD EPYC), summing to 54 s.", "BoltzTraP2, band interpolation and Boltzmann transport, 4 runs (9 atoms, 6 bands): from 11 s (78 irreducible k-points) to 13 s (760 irreducible k-points) on 4 vCPUs (AMD EPYC), summing to 46 s.", "Together these used 19 vCPU-minutes."]}}